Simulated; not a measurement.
{"formula": "NiP2O7", "space_group": "P2_1", "property": "piezoelectric response", "method": {"name": "r²SCAN+U (U = 2.4 eV on Ni), from the Berry phases and stresses of strained cells, the Born charges and the vibrations at Γ, at 0 K", "program": "dft", "known_error": "In our tests of r²SCAN on three crystals like wurtzite, d₃₃ was 2 to 20% from the measured one, and a soft crystal's coefficients, or those whose electrons' and atoms' parts largely cancel, can be much further off."}, "notes": ["The coefficients are the independent ones of one domain, in Voigt's notation, with x along a and y in the plane of a and b. e is for a held strain, and d for a free crystal. Both change sign in the inverted crystal.", "The remaining notes are on the crystal's structure and ground state.", "In a compound of low-spin Fe, Co or Ni without moments, the gap in r²SCAN+U can be too wide as well as too narrow."], "caution": "The crystal's structure or ground state is in some doubt; see the notes after the results.", "structure": {"cell": {"a": 4.621, "b": 7.582, "c": 6.729, "beta": 105.83}, "sites": [["Ni", "2a", 0.2213, 0, 0.2282], ["P", "2a", 0.2255, 0.7323, 0.6005], ["P", "2a", 0.3892, 0.3213, 0.008], ["O", "2a", -0.0584, 0.6932, 0.6678], ["O", "2a", 0.1497, 0.4623, 0.9625], ["O", "2a", 0.1103, 0.8353, 0.4013], ["O", "2a", 0.2825, 0.1308, 0.0108], ["O", "2a", 0.4238, 0.8679, 0.7619], ["O", "2a", 0.4122, 0.5672, 0.5885], ["O", "2a", 0.4019, 0.8119, 0.1335]], "relaxed_in": "r²SCAN+U (U = 2.4 eV on Ni)", "starting_structure": "a calculated one from the Alexandria database"}, "values": {"largest_longitudinal_e_C_per_m2": 0.45, "largest_longitudinal_d_pC_per_N": 4.1, "largest_shear_d_pC_per_N": 8.9, "size_of_hydrostatic_d_pC_per_N": 0.7, "largest_longitudinal_g_mV_m_per_N": 43.2, "largest_thickness_coupling_k2_percent": 1.5, "largest_shear_thickness_coupling_k2_percent": 2.9, "largest_clamped_film_e31f_C_per_m2": 0.56, "largest_harvesting_figure_GPa": 3.3, "e_C_per_m2": {"e14": 0.01, "e16": 0.13, "e21": 0.01, "e22": -0.08, "e23": 0.48, "e25": -0.11, "e34": 0.36, "e36": 0.05}, "d_pC_per_N": {"d14": 0.8, "d16": 2.0, "d21": -0.8, "d22": -4.1, "d23": 5.7, "d25": -3.6, "d34": 5.3, "d36": 2.6}, "elastic_constants_GPa": {"C11": 196, "C12": 55.4, "C13": 57.9, "C22": 134, "C23": 72.2, "C33": 138, "C44": 82.0, "C55": 48.7, "C66": 77.3, "C15": -19.6, "C25": -29.1, "C35": -12.7, "C46": -28.3}}, "ground_state": {"method": "r²SCAN+U", "program": "dft", "energy_above_hull_meV_per_atom": 193, "magnetic_order": "none"}, "notes_on_the_results": {"notes": ["The longitudinal e is largest in size along (x, y, z) = (−0.04, 0.56, 0.83), at +0.45 C/m². Of that, −0.30 comes from the electrons with the atoms held, and +0.75 from the atoms' shifts.", "A plate's most nearly longitudinal thickness vibration has a coupling k² of up to 1.5%, with the plate's normal along (x, y, z) = (0.26, 0.47, 0.84). Along it, the static permittivity with the cell held is 8.5, and the stiffness against stretching is 147 GPa. A shear thickness vibration's k² is up to 2.9%, with the normal along (x, y, z) = (0.44, 0.00, 0.90). Its motion is along (x, y, z) = (0.00, 1.00, 0.00), with an e of 0.34 C/m² in size and a stiffness at zero field of 58.8 GPa. The static permittivity along that normal is 7.6.", "In a film that its substrate holds in the plane, the transverse coefficient e₃₁,f, which is the charge on its faces for a stretch in the plane, is up to 0.56 C/m² in size, with the film's normal along b. With that normal, e₃₁,f is +0.56 C/m² for a stretch along (x, y, z) = (−0.24, 0.00, 0.97), against +0.01 for one across that. Of the +0.56, −0.40 comes from the electrons with the atoms held, and +0.96 from the atoms' shifts, to which the vibration at 989 cm⁻¹ (77% O and 22% P, by kinetic energy) gives +0.70. The harvesting figure e₃₁,f²/ε is up to 3.3 GPa, with the normal along b, where the film's relative permittivity is 10.7.", "In size, the largest longitudinal d is 4.1 pC/N, along b. The largest voltage coefficient g of a plate with electrodes on its faces, which is d over the free crystal's permittivity, both along its normal, is 43.2 mV m/N, along (x, y, z) = (0.14, 0.47, 0.87). The largest shear coefficient of any cut is 8.9 pC/N in size, with the field along (x, y, z) = (−0.15, 0.84, 0.52), and the shear in a plane that contains the field. The hydrostatic coefficient, which is the polarisation that an equal pressure on all sides gives, is 0.7 pC/N in size. For a field along the polar axis, in whichever sense gives the larger result, the least of the three principal strain coefficients is −4.1 pC/N.", "The remaining notes are on the crystal's structure and ground state.", "The crystal's relaxation moved far from the starting structure."]}, "run_times": {"this_property": ["r²SCAN+U DFPT Γ-point phonons, permittivity and Born charges with their ground state (20 atoms, 96 k-points, further k-points of its own for the field's response): 4.7 min on 16 vCPUs (Intel Xeon).", "r²SCAN+U single point with Berry-phase polarisation, 9 runs (20 atoms, 420 k-points): 20 s to 2.0 min each on 16 vCPUs, summing to 6.6 min.", "Together these used 3.0 vCPU-hours."]}}